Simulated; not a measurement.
{"material": "amorphous Si₇₇N₁₃H₁₀ at 2.228 g/cm³", "family": "covalent amorphous films", "design": {"base": "Si", "second": "N", "second_percent": 13, "third": "H", "third_percent": 10, "fourth": null, "fourth_percent": 0, "packing": 93}, "nominal_atomic_percent": {"H": 10.0, "N": 13.0, "Si": 77.0}, "method": "One cell of this glass, which learned potentials quenched from the melt and DFT then relaxed. One cell's values scatter about the glass's. Springs hindered gas molecules from forming while it was hot, and where there is Si they also hinder any O from bonding to C or H. The density is an input. So fast a quench leaves far more dangling bonds than a real film has, and the composition may really crystallise or unmix. VASP then calculated the cells in r²SCAN+rVV10 at one k-point, without spin. A cell counts as relaxed if no force is over 0.15 eV/Å. A learned potential proposes how the ions follow a strain or a field, and directions in which it slides are pinned. That can leave one cell's modulus a fifth too high. The moduli are Voigt's averages, an upper bound. Neighbours are counted within 0.4 Å of the sum of their covalent radii but not across four-membered rings, and their means are over the atoms other than hydrogen. The mean bond length averages each kind of bond's median, and leaves out bonds to hydrogen. The formation energy is from the elements' crystals and molecules, whose runs had their own cutoff and k-meshes, with no correction. The electrons' responses are plain r²SCAN's. The spectrum is of independent electrons on a finer mesh, with the empty bands raised by HSE06's shift. The index is at 633 nm, from ε∞ in a finite field, with that spectrum's dispersion. A defect's absorption can pull a cell's index below √ε∞.", "check_against_measurements": {"summary": "Against measurements on deposited films, at their measured densities, this method's mean error, and its root-mean-square error in a change, were: Young's modulus 15% high and 31% (9 cases, and 4 with no value); index 31% high and 76% (10 cases, and 7 with no value); dielectric constant κ 4% low and 23% (13 cases, and 1 with no value). Over amorphous materials of all sorts, they were 1% high and 2% for 50 bond lengths, and 1% high and 13% for 53 coordination numbers. The index did no better than predicting no change. No formation energy or thermal conductivity was compared.", "properties": {"Young's modulus": {"bar": "missed, with an error in a change of 31%, against a bar of 22% and 143% for predicting no change", "least_change_taken_as_resolved": "37%"}, "dielectric constant κ": {"bar": "missed, with an error in a change of 23%, against a bar of 15% and 40% for predicting no change", "least_change_taken_as_resolved": "27%"}, "mean bond length": {"bar": "missed, with an error in a change of 2.7% among films, against a bar of 2% and 22% for predicting no change", "least_change_taken_as_resolved": "4%"}, "mean coordination number": {"bar": "missed, with an error in a change of 13% (15% among films), against a bar of 10% and 69% for predicting no change", "least_change_taken_as_resolved": "17%"}}, "failed": {"refractive index": "an error in a change of 76%, against a bar of 3.5% and 18% for predicting no change"}}, "atoms_in_the_cell": {"H": 11, "N": 13, "Si": 81}, "density_g_per_cm3": 2.228, "youngs_modulus_gpa": 108.94, "mean_coordination": 3.84, "mean_bond_length_angstrom": 2.234, "formation_energy_ev_per_atom": -0.0, "pressure_gpa": -0.529, "static_dielectric_constant": 12.144, "refractive_index": 3.839, "bulk_modulus_gpa": 70.051, "shear_modulus_gpa": 43.899, "electronic_dielectric_constant": 10.694, "hse06_gap_between_levels_at_gamma_ev": 1.126, "failures": [], "structure_from_the_learned_potential": {"cubic_cell_side_angstrom": 12.253, "positions_angstrom": {"H": [[6.669, 6.825, 2.746], [2.65, 10.227, 5.86], [12.165, 0.267, 5.014], [10.354, 10.696, 5.277], [12.215, 9.109, 7.926], [11.881, 11.364, 6.672], [2.98, 11.816, 1.33], [1.572, 1.383, 8.863], [2.025, 1.403, 10.662], [11.618, 11.572, 9.023], [0.774, 0.416, 12.228]], "N": [[4.957, 11.05, 4.979], [5.855, 0.688, 3.24], [2.818, 10.057, 3.253], [7.155, 5.438, 5.863], [5.047, 3.947, 4.641], [4.902, 2.943, 8.402], [0.318, 8.541, 7.159], [6.05, 0.376, 8.178], [6.927, 2.753, 6.512], [3.124, 0.54, 3.758], [4.591, 1.496, 5.906], [7.56, 3.406, 3.791], [0.75, 12.094, 2.555]], "Si": [[5.741, 10.207, 0.718], [2.855, 4.62, 6.561], [8.269, 6.678, 5.357], [11.341, 7.608, 6.352], [8.687, 2.54, 6.609], [10.72, 2.434, 3.229], [8.234, 9.939, 10.221], [8.974, 1.596, 9.823], [3.656, 9.913, 4.807], [10.196, 2.241, 0.97], [10.126, 12.141, 0.737], [8.354, 3.727, 0.549], [9.804, 6.735, 9.498], [4.579, 4.665, 8.109], [2.67, 3.858, 2.471], [9.754, 8.498, 11.139], [5.668, 1.459, 1.678], [4.663, 0.416, 4.504], [1.721, 7.613, 7.579], [5.687, 8.033, 7.301], [8.295, 7.535, 0.475], [2.552, 6.707, 5.566], [6.671, 3.898, 5.203], [0.179, 11.684, 0.944], [3.906, 7.593, 1.124], [12.06, 8.931, 10.838], [2.432, 11.647, 2.693], [3.614, 6.212, 9.688], [11.448, 5.15, 6.438], [1.139, 7.174, 3.677], [0.745, 5.24, 2.455], [7.724, 8.859, 4.393], [7.481, 3.305, 10.562], [11.403, 4.483, 4.11], [7.855, 5.394, 9.431], [5.206, 6.965, 3.005], [5.172, 2.536, 10.071], [9.477, 5.705, 1.265], [7.632, 9.351, 8.017], [11.7, 5.409, 0.424], [6.2, 9.092, 10.94], [7.229, 11.536, 7.372], [3.85, 3.695, 11.555], [0.184, 0.99, 3.752], [11.176, 7.911, 4.05], [10.932, 2.875, 9.655], [6.619, 6.768, 11.192], [0.902, 4.143, 7.621], [1.143, 9.608, 0.426], [4.789, 4.668, 3.067], [4.459, 5.939, 11.816], [3.73, 8.358, 8.597], [6.506, 5.824, 7.477], [9.809, 4.228, 7.932], [6.419, 0.032, 12.081], [9.878, 9.869, 4.133], [11.391, 0.027, 7.725], [9.256, 7.739, 7.332], [7.494, 9.222, 2.002], [9.781, 6.063, 3.598], [3.506, 2.253, 1.056], [3.561, 9.645, 12.174], [9.124, 0.585, 7.715], [8.903, 11.068, 2.38], [6.681, 10.828, 5.215], [5.336, 0.172, 9.845], [1.348, 5.848, 9.174], [3.794, 2.967, 5.365], [0.341, 1.97, 8.268], [11.828, 3.235, 11.831], [1.833, 2.419, 11.717], [11.966, 6.616, 10.632], [2.165, 8.701, 2.329], [4.582, 7.83, 5.134], [8.703, 2.155, 4.286], [6.724, 3.506, 2.215], [2.246, 2.068, 3.962], [5.641, 1.836, 7.261], [4.318, 10.15, 10.007], [8.604, 12.04, 11.232], [7.493, 0.18, 3.705]]}}, "structure_relaxed_by_dft": {"cubic_cell_side_angstrom": 12.253, "positions_angstrom": {"H": [[6.723, 6.798, 2.864], [2.66, 10.275, 5.887], [12.143, 0.208, 4.999], [10.418, 10.644, 5.314], [12.149, 9.238, 7.694], [11.872, 11.375, 6.655], [3.019, 11.79, 1.315], [1.705, 1.334, 8.728], [1.937, 1.458, 10.594], [11.629, 11.635, 9.011], [0.8, 0.347, 12.16]], "N": [[4.98, 11.064, 4.984], [5.884, 0.69, 3.246], [2.839, 10.076, 3.281], [7.115, 5.436, 5.917], [5.006, 3.93, 4.657], [4.867, 2.949, 8.425], [0.27, 8.553, 7.039], [6.076, 0.378, 8.206], [6.909, 2.763, 6.537], [3.151, 0.57, 3.737], [4.593, 1.499, 5.922], [7.536, 3.444, 3.812], [0.784, 12.093, 2.531]], "Si": [[5.772, 10.214, 0.715], [2.858, 4.653, 6.597], [8.237, 6.651, 5.349], [11.3, 7.567, 6.269], [8.667, 2.597, 6.634], [10.728, 2.421, 3.214], [8.337, 9.818, 10.206], [9.013, 1.595, 9.836], [3.666, 9.943, 4.835], [10.2, 2.223, 0.95], [10.165, 12.117, 0.722], [8.315, 3.664, 0.563], [9.689, 6.173, 9.101], [4.533, 4.677, 8.156], [2.644, 3.821, 2.456], [9.899, 8.628, 11.447], [5.677, 1.458, 1.678], [4.68, 0.436, 4.507], [1.682, 7.687, 7.552], [5.657, 8.036, 7.325], [8.316, 7.506, 0.555], [2.56, 6.714, 5.581], [6.625, 3.908, 5.228], [0.217, 11.661, 0.923], [3.922, 7.607, 1.197], [12.08, 9.085, 10.806], [2.471, 11.656, 2.683], [3.518, 6.252, 9.722], [11.571, 5.126, 6.288], [1.132, 7.17, 3.691], [0.78, 5.283, 2.371], [7.764, 8.871, 4.409], [7.45, 3.271, 10.571], [11.45, 4.481, 4.0], [7.546, 5.47, 9.635], [5.247, 6.947, 3.057], [5.15, 2.523, 10.098], [9.437, 5.631, 1.285], [7.657, 9.333, 8.011], [11.636, 5.445, 0.396], [6.241, 9.126, 10.949], [7.271, 11.558, 7.386], [3.84, 3.709, 11.568], [0.184, 0.951, 3.751], [11.141, 7.881, 3.961], [11.026, 2.794, 9.649], [6.535, 6.829, 11.302], [0.918, 4.179, 7.65], [1.198, 9.563, 0.445], [4.74, 4.664, 3.082], [4.386, 5.969, 11.852], [3.694, 8.386, 8.599], [6.429, 5.831, 7.53], [10.068, 4.174, 7.852], [6.467, 0.028, 12.084], [9.915, 9.875, 4.139], [11.415, 0.073, 7.696], [9.232, 7.672, 7.291], [7.514, 9.256, 2.029], [9.746, 6.011, 3.602], [3.521, 2.226, 1.023], [3.594, 9.621, 12.18], [9.154, 0.632, 7.707], [8.943, 11.109, 2.401], [6.701, 10.845, 5.23], [5.362, 0.164, 9.869], [1.209, 5.967, 9.171], [3.754, 2.962, 5.41], [0.445, 1.955, 8.237], [11.836, 3.253, 11.837], [1.834, 2.431, 11.706], [11.648, 6.683, 10.583], [2.182, 8.7, 2.388], [4.586, 7.847, 5.163], [8.708, 2.211, 4.306], [6.687, 3.501, 2.24], [2.224, 2.071, 3.982], [5.624, 1.843, 7.287], [4.341, 10.156, 10.018], [8.655, 11.988, 11.198], [7.531, 0.206, 3.736]]}}, "run_times": ["melt and quenches on learned NEPs in LAMMPS, and an anneal on PET-MAD-S 1.6, 6 runs (105 to 111 atoms): 3,116 to 5,513 s each on 4 vCPUs (AMD EPYC, Intel Xeon).", "r²SCAN+rVV10 relaxation in VASP, 6 runs (105 to 111 atoms): 500 to 1,012 s each on 16 vCPUs (AMD EPYC, Intel Xeon).", "r²SCAN response to a field in VASP, with no result, 2 runs: 94 to 117 s each on 16 vCPUs (AMD EPYC).", "r²SCAN+rVV10 elastic constants in VASP, 6 runs (105 to 111 atoms): 1,182 to 1,670 s each on 16 vCPUs (AMD EPYC, Intel Xeon).", "HSE06 levels in VASP, 4 runs (105 to 111 atoms): 101 to 160 s each on 16 vCPUs (AMD EPYC, Intel Xeon).", "r²SCAN optical spectrum in VASP, 4 runs (105 to 111 atoms): 386 to 1,235 s each on 16 vCPUs (AMD EPYC, Intel Xeon).", "r²SCAN response to a field in VASP, 2 runs (105 to 106 atoms): 1,189 to 2,046 s each on 16 vCPUs (AMD EPYC, Intel Xeon).", "r²SCAN+rVV10 force constants in VASP, 2 runs (105 to 106 atoms): 1,072 to 1,085 s each on 16 vCPUs (AMD EPYC)."]}